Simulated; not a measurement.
{"formula": "LuBiO3", "space_group": "Pnma", "property": "self-trapping of a carrier as a small polaron", "of": {"carrier": "hole"}, "method": {"name": "r²SCAN supercell at one k-point, searched from several distortions in PBEsol, with the carrier's self-interaction avoided by taking its energy from an orbital of the distorted, neutral cell and its forces from a run with a twentieth of it, and corrected for the cell's size", "program": "VASP 6.6.1, with our DFT code for the permittivities, and pydefect 0.10.1 for the correction", "known_error": "In 34 cases in oxides and halides, of which only three were free holes, it agreed with measurement on whether a carrier traps itself."}, "notes": ["The values leave out spin–orbit coupling.", "The remaining notes are on the crystal's structure and ground state.", "With spin–orbit coupling a gap in r²SCAN is usually too narrow, so it needn't be nearer the real one than the gap without."], "caution": "Some of these results are doubtful; see the notes after them.", "values": {"trapping_energy_eV": null}, "structure": {"cell": {"a": 6.122, "b": 8.282, "c": 5.683}, "sites": [["Lu", "4a", 0, 0, 0], ["Bi", "4c", 0.0333, 0.25, 0.4878], ["O", "4c", 0.4538, 0.25, 0.639], ["O", "8d", 0.1828, 0.5635, 0.669]], "relaxed_in": "r²SCAN", "starting_structure": "a calculated one from the Open Quantum Materials Database"}, "ground_state": {"method": "r²SCAN", "program": "our DFT code", "energy_above_hull_meV_per_atom": 36, "magnetic_order": "none"}, "notes_on_the_results": {"notes": ["The supercell has 80 atoms, and its images lie 11.4 Å apart. In that cell, at one mean-value k-point, away from Γ, VASP relaxed six starting distortions with PBEsol, and then with r²SCAN the two lowest that stayed localised. In r²SCAN, at that k-point, the undistorted cell's highest filled orbital is 70% on O, 24% on Bi and 6% on Lu, counting only what lies within spheres about the atoms. The hole's level is the energy of the highest filled orbital of the distorted, neutral cell.", "The numbers below aren't settled, and the hole may not be trapped at all, since it is spread over many atoms, and bound only by the correction for the cell's size.", "The hole traps itself, and gains 0.22 eV over a free one at the valence-band top. Its level lies 1.06 eV above that edge, and the distortion costs 0.84 eV of that.", "22% of its orbital is on one Bi, with 55% in all on five O nearby. The Bi's 3 bonds to O, of 2.19 to 2.23 Å, change by between −0.05 and +0.06 Å.", "These energies already include pydefect's correction for the cell's small size, mostly for the ions' polarisation beyond it. It lowers the hole's energy by 0.27 eV and deepens its level by 0.55 eV, but those parts depend on the supercell, and only the totals belong to the crystal. The correction uses a high-frequency permittivity of 5.2 to 5.5 by axis, and a static permittivity of 25 to 45 by axis.", "Other starting structures left the hole on a pair of O that were 3.09 Å apart, 0.60 eV higher in PBEsol.", "Hopping barrier: not settled, since at a hop's midpoint the carrier spreads too far for this cell to show whether it is still bound.", "Another form of this crystal is 5 meV per atom lower, so this one may be unstable to a distortion that this supercell can't hold.", "The remaining notes are on the crystal's structure and ground state.", "Without spin–orbit coupling, a wide gap in r²SCAN of an oxide of Bi is typically within about 10% of the measured edge of absorption."]}, "run_times": {"this_property": ["Our DFT code, r²SCAN single point (20 atoms, 36 k-points): 10 s on 4 vCPUs (AMD EPYC).", "Our DFT code, r²SCAN DFPT Γ-point phonons, permittivity and Born charges with their ground state (20 atoms, 36 k-points, further k-points of its own for the field's response): 74 s on 16 vCPUs (AMD EPYC).", "pydefect, finite-size charge corrections, 10 runs: 2 to 5 s each on 4 vCPUs (AMD EPYC), summing to 37 s."]}}